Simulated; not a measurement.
{"title": "On amorphous SiO₂ with 1.4 free OH per nm², GeF₄ hands one F to one Si atom, while the rest of it bonds to an O atom", "sort": "barrier of a ligand's transfer to an oxide", "process": "A model of a step in thermal atomic layer etching. Materials and reagents are varied systematically, so this pair needn't be a known or workable etch.", "equation": "O* + GeF₄ → O–GeF₃* + F*", "notation": "A star marks what is bound to the surface. Each gas is the one written molecule, though some would condense or form dimers, as those of Al and Ga do strongly.", "surface": "amorphous SiO₂ with 1.4 free OH per nm². The reacting atom is one of the top Si atoms, chosen for its low coordination. It starts with 4 O as neighbours. Only paths that hand the ligand to that atom were searched.", "series": [{"series": "On oxides, GeF₄ hands one F to a metal atom, while the rest of it bonds to an O atom", "what_changes": "the surface", "here": "amorphous SiO₂ with 1.4 free OH per nm²"}, {"series": "On amorphous SiO₂ with 1.4 free OH per nm², a reagent hands one F to one Si atom, while the rest of it bonds to an O atom", "what_changes": "the reagent", "here": "GeF₄"}, {"series": "On amorphous SiO₂ with 1.4 free OH per nm², MF₄ hands one F to one Si atom, while the rest of it bonds to an O atom", "what_changes": "the central atom M", "here": "Ge"}], "method": {"slab": "The slab was cut from a glass that the learned potential PET-MAD-S 1.6 quenched from the melt, and that r²SCAN+rVV10 relaxed to zero stress. Its lower part is held, and the cut bonds there are capped with H or OH. That potential chose which silanols to condense, and annealed the top, and r²SCAN+rVV10 then chose among several forms. For this record DFT relaxed all but the 34 held atoms of the slab's 95 (Si₂₉H₈O₅₈), in a periodic cell of 12.05 by 12.04 Å at 91° (1.45 nm²) that is 27.5 Å high.", "dft": "Plane-wave PAW DFT, with a cutoff of 570 eV (around which the plane waves fade out), the Γ point alone, Gaussian smearing of 0.02 eV and a dipole correction. Each gas is one molecule in a box, at the same cutoff. Structures were converged on r²SCAN+rVV10's own forces, to 0.03 eV/Å unless a doubt says otherwise, by our optimiser, in which a learned potential only chooses the next point. Each energy is then a single point with a search for lower electronic states, magnetic ones included. The values in HSE06-D3(BJ), rev-vdW-DF2, RPBE and ωB97M-V are such single points on r²SCAN+rVV10's structures, and not those methods' own minima or saddles. RPBE has no dispersion term, so can put a state that dispersion binds, as it does a large adsorbed molecule, far too high.", "search": "Paths were searched with the potential PET-MAD (PET-MAD-S 1.6, learned from r²SCAN without spin), with D3(BJ) added. From 16 choices of reacting atoms it relaxed 224 poses with the bonds half made, tried to climb from 34 of them to saddles, and drove the bonds from 20 other starts, and found 14 paths, repeats included. The choices were of these sorts: Ge goes to a terminal O of the same Si atom; Ge goes to a bridging O of the same Si atom. 3 of the lowest paths were then tried in DFT. The record gives one that runs downhill from the gas if there is one, and otherwise the lowest, preferring those without side reactions. Each saddle has a negative curvature in DFT, and was followed down on both sides. A lower path, or another reaction altogether, may exist. The chosen path began with the reagent's centre already on the anion, so DFT also sought the way there, by drawing that bond apart. DFT relaxed the adsorbed complex from a given start, which one of this case's own DFT runs had met and passed over.", "zero_point_terms": "They are harmonic, from the vibrations of 12 atoms at and around the reacting bonds, with all the others held.", "warnings": "The optimiser's points go through the program's interface for dynamics, which can warn of a trajectory's energy whenever the search jumps to an unrelated structure. A real change of electronic state at a given structure shows against its single point, and is then listed as a doubt."}, "known_errors": ["This sort of step hasn't been checked against measurements on surfaces.", "A search with twice the effort and another seed led DFT to a highest saddle or a product over 0.1 eV lower in 8 of 28 repeated cases (by up to 1.19 eV), and to another sort of outcome in 3. On bare oxides alone, it found a lower one in 4 of 7. A finer k-mesh changed 14 cases' energies by 0.003 eV on average (0.4% of their mean size), and by at most 0.01.", "Molecules and crystals passed our check of the changes between like cases, against measured or tabulated enthalpies, which include the vibrations that these energies lack. r²SCAN+rVV10's mean errors, with their shares of the enthalpies' mean size, were 0.17 eV (5%) for 19 sublimations of halides, 0.10 eV (9%) for 13 gaseous dimers and adducts, 0.31 eV (33%) for 9 gas reactions that each exchange two to four F for Cl (half of it from InF₃ alone) and 0.33 eV (35%) for 4 reactions that form gaseous acetylacetonates. In the first two groups its values mostly lie above the enthalpies. On r²SCAN+rVV10's structures the four shares were 4, 8, 50 and 52% in HSE06-D3(BJ); 11, 10, 39 and 46% in rev-vdW-DF2; 43, 42, 41 and 53% in RPBE; 4, 5, 35 and 24% in ωB97M-V.", "Energies are electronic ones, extrapolated to no smearing, with no zero-point, thermal or entropy terms and no spin–orbit coupling. They hold for this slab and coverage, and the slab's size wasn't varied for this case.", "Products in which the halogen has also taken the site of one of the surface's O weren't sought, so the series leave out the few that turned up. "], "doubts": ["This is one patch of 1.5 nm² of one glass, whose sites differ from each other and from other patches'. It has strained small rings, and hollows about 5 Å deep. Its two silanols are a vicinal pair, with no hydrogen bond. One top Si is strongly flattened, and may be unusually reactive.", "The reacting Si is in a strained three-membered ring, so it's probably more reactive than most of a silica surface.", "Some of these results are doubtful; see the notes after them."], "reacting_bonds": {"site_and_mechanism": "Ge goes to a bridging O of the same Si atom", "bonds_to_form": ["F99–Si79", "Ge96–O80"], "bonds_to_break": ["Ge96–F99"], "bonds_free_to_break_or_stay": ["O80–Si79"]}, "outcome": "One saddle was found on the path.", "values": [{"quantity": "barrier, for a later part of the step", "definition": "The energy of the saddle less that of the adsorbed complex. The path itself starts 0.12 eV above the latter, and no barrier between those two was calculated.", "eV": {"r²SCAN+rVV10": 0.59, "HSE06-D3(BJ)": 0.65, "rev-vdW-DF2": 0.62, "RPBE": 0.71, "ωB97M-V": 0.65}, "agreement": "The slab's 4 methods with dispersion span 0.06 eV, or 10% of r²SCAN+rVV10's value.", "zero_point_term_to_add_eV": {"r²SCAN+rVV10": 0.0}}, {"quantity": "saddle's energy from the gas, for a later part of the step", "definition": "The energy of the saddle less that of the reactants apart. It's negative where the saddle lies below the gas's level.", "eV": {"r²SCAN+rVV10": -0.18, "HSE06-D3(BJ)": 0.05, "rev-vdW-DF2": 0.1, "RPBE": 1.06, "ωB97M-V": -0.06}, "agreement": "The slab's 4 methods with dispersion disagree on the sign, and span 0.28 eV, or 156% of r²SCAN+rVV10's value. RPBE, without dispersion, has the opposite sign to r²SCAN+rVV10.", "zero_point_term_to_add_eV": {"r²SCAN+rVV10": 0.03}}, {"quantity": "reverse barrier, for a part of the step", "definition": "The energy of the saddle less that of the path's end.", "eV": {"r²SCAN+rVV10": 1.97, "HSE06-D3(BJ)": 2.13, "rev-vdW-DF2": 1.83, "RPBE": 2.09, "ωB97M-V": 2.01}, "agreement": "The slab's 4 methods with dispersion span 0.30 eV, or 15% of r²SCAN+rVV10's value.", "zero_point_term_to_add_eV": {"r²SCAN+rVV10": -0.02}}, {"quantity": "largest rise, for a later part of the step", "definition": "Each method's own largest rise from one state to a later one, between the reactants and the products, among the states that it calculated. In r²SCAN+rVV10 it's from the adsorbed complex to the saddle.", "eV": {"r²SCAN+rVV10": 0.59, "HSE06-D3(BJ)": 0.65, "rev-vdW-DF2": 0.62, "RPBE": 1.06, "ωB97M-V": 0.65}, "agreement": "The slab's 4 methods with dispersion span 0.06 eV, or 10% of r²SCAN+rVV10's value.", "zero_point_term_to_add_eV": {"r²SCAN+rVV10": 0.0}}, {"quantity": "adsorption energy", "definition": "The energy of the adsorbed complex less that of the reactants apart. It's negative where the gas binds, before it reacts. Only places near the reacting sites were searched.", "eV": {"r²SCAN+rVV10": -0.77, "HSE06-D3(BJ)": -0.61, "rev-vdW-DF2": -0.51, "RPBE": 0.35, "ωB97M-V": -0.71}, "agreement": "The slab's 4 methods with dispersion agree on the sign, and span 0.26 eV, or 34% of r²SCAN+rVV10's value. RPBE, without dispersion, has the opposite sign to r²SCAN+rVV10.", "zero_point_term_to_add_eV": {"r²SCAN+rVV10": 0.04}}, {"quantity": "reaction energy", "definition": "The energy of the path's end less that of the reactants apart. It's negative where the step releases energy. The product is the minimum in which this path ends, and may not be the lowest.", "eV": {"r²SCAN+rVV10": -2.14, "HSE06-D3(BJ)": -2.08, "rev-vdW-DF2": -1.73, "RPBE": -1.03, "ωB97M-V": -2.06}, "agreement": "The slab's 4 methods with dispersion agree on the sign, and span 0.41 eV, or 19% of r²SCAN+rVV10's value. RPBE, without dispersion, has the same sign as r²SCAN+rVV10.", "zero_point_term_to_add_eV": {"r²SCAN+rVV10": 0.05}}], "rate_constants": {"about": "log₁₀ of rates in s⁻¹ over one saddle at one site, by harmonic transition-state theory. Each takes its method's energies, and r²SCAN+rVV10's quantum vibrations of the atoms that the zero-point terms cover, with those under 50 cm⁻¹ raised to that. The spread is that of the methods with dispersion. It isn't the whole error, since tunnelling, other paths, anharmonic motion and the other atoms' entropy are left out. None is given where a barrier is too low for the theory, or from a molecule that the method binds by under 3kT. They haven't been checked against measurements, and aren't rates of growth or etching.", "tables": [{"of": "From the gas over the saddle. It's for a free site and an ideal gas at 1 Torr, and holds while adsorbed molecules mostly desorb again. None is given where they would mostly fill the site. That saddle is only a later part's, and an earlier one may lie higher.", "rates": [{"celsius": 150, "log10_per_second": {"r²SCAN+rVV10": 1.9, "HSE06-D3(BJ)": -0.8, "rev-vdW-DF2": -1.4, "RPBE": -12.8, "ωB97M-V": 0.5}, "spread_in_decades": 3.3}, {"celsius": 250, "log10_per_second": {"r²SCAN+rVV10": 1.7, "HSE06-D3(BJ)": -0.5, "rev-vdW-DF2": -1.0, "RPBE": -10.2, "ωB97M-V": 0.5}, "spread_in_decades": 2.7}, {"celsius": 350, "log10_per_second": {"r²SCAN+rVV10": 1.5, "HSE06-D3(BJ)": -0.3, "rev-vdW-DF2": -0.7, "RPBE": -8.4, "ωB97M-V": 0.6}, "spread_in_decades": 2.2}]}, {"of": "From the adsorbed complex over the saddle. The molecule can desorb instead, so this doesn't rank gases by how readily they react. That saddle is only a later part's, and an earlier one may lie higher.", "rates": [{"celsius": 150, "log10_per_second": {"r²SCAN+rVV10": 4.9, "HSE06-D3(BJ)": 4.1, "rev-vdW-DF2": 4.6, "RPBE": null, "ωB97M-V": 4.1}, "spread_in_decades": 0.8}, {"celsius": 250, "log10_per_second": {"r²SCAN+rVV10": 6.2, "HSE06-D3(BJ)": 5.6, "rev-vdW-DF2": 6.0, "RPBE": null, "ωB97M-V": 5.6}, "spread_in_decades": 0.6}, {"celsius": 350, "log10_per_second": {"r²SCAN+rVV10": 7.1, "HSE06-D3(BJ)": 6.6, "rev-vdW-DF2": 6.9, "RPBE": null, "ωB97M-V": 6.6}, "spread_in_decades": 0.5}]}, {"of": "Backwards from the path's end over the saddle. That saddle is only a later part's, and an earlier one may lie higher.", "rates": [{"celsius": 150, "log10_per_second": {"r²SCAN+rVV10": -11.3, "HSE06-D3(BJ)": -13.3, "rev-vdW-DF2": -9.8, "RPBE": -12.7, "ωB97M-V": -11.8}, "spread_in_decades": 3.5}, {"celsius": 250, "log10_per_second": {"r²SCAN+rVV10": -6.9, "HSE06-D3(BJ)": -8.5, "rev-vdW-DF2": -5.6, "RPBE": -8.1, "ωB97M-V": -7.3}, "spread_in_decades": 2.9}, {"celsius": 350, "log10_per_second": {"r²SCAN+rVV10": -3.9, "HSE06-D3(BJ)": -5.2, "rev-vdW-DF2": -2.8, "RPBE": -4.9, "ωB97M-V": -4.2}, "spread_in_decades": 2.4}]}]}, "states": {"about": "All of these are r²SCAN+rVV10's, unless a key names another method. An atom's number is its place in the cell, and a bonded neighbour is any atom within about 1.3 times the sum of the covalent radii, which at a saddle can be a mere contact. Energies count from the surface before the step, with any arriving gas far away. An imaginary wavenumber is from DFT's curvature along a direction that the optimiser's model gave, so its size is a lower limit. Stiff vibrations are the harmonic ones above 1300 cm⁻¹, of the atoms around the reacting bonds alone. A slab's gap and edges are those of the whole thin slab at its k-points, surface states and underside included, so they aren't the material's own. Where a molecule has no bound empty level, its LUMO is a state of its box. The dipole is the whole cell's, and is positive where its positive end is on top.", "in_order": [{"state": "the surface before the step", "is": "a minimum", "lengths_Å": {"O80–Si79": 1.67}, "stiff_vibrations_per_cm": [3892], "bonded_neighbours_Å": {"Si79": "O94 1.62, O70 1.62, O68 1.65, O80 1.67", "O80": "Si75 1.67, Si79 1.67"}, "bader_charges_e": {"Si79": 3.34, "O80": -1.67}, "gap_eV": {"r²SCAN+rVV10": 5.78, "HSE06-D3(BJ)": 6.88}, "band_edges_from_the_vacuum_eV": {"r²SCAN+rVV10": {"highest_filled": -7.85, "lowest_empty": -2.07}, "HSE06-D3(BJ)": {"highest_filled": -8.77, "lowest_empty": -1.89}}, "dipole_e_Å": -0.31}, {"state": "the arriving gas", "is": "a molecule of GeF₄", "lengths_Å": {"Ge96–F99": 1.69}, "bonded_neighbours_Å": {"Ge96": "F100 1.69, F98 1.69, F97 1.69, F99 1.69", "F99": "Ge96 1.69"}, "bader_charges_e": {"Ge96": 2.73, "F99": -0.68}, "homo_lumo_gap_eV": {"r²SCAN+rVV10": 8.29, "HSE06-D3(BJ)": 9.85}}, {"state": "the adsorbed complex", "is": "a minimum off the path, the lowest that was found with the gas whole, which may lie at another site", "energy_eV": -0.77, "lengths_Å": {"Ge96–F99": 1.71, "Ge96–O91": 2.31, "Ge96–Si72": 3.51}, "stiff_vibrations_per_cm": [3876], "bonded_neighbours_Å": {"Si72": "O70 1.62, O60 1.63, O93 1.65, O91 1.66", "O91": "H92 0.96, Si72 1.66, Ge96 2.31", "Ge96": "F100 1.70, F98 1.71, F99 1.71, F97 1.71, O91 2.31", "F99": "Ge96 1.71"}, "bader_charges_e": {"Si72": 3.35, "O91": -1.42, "Ge96": 2.73, "F99": -0.71, "sum over the atoms from the gas": -0.08}, "gap_eV": {"r²SCAN+rVV10": 5.48, "HSE06-D3(BJ)": 6.68}, "dipole_e_Å": -0.52, "other_bonds_since_the_reactants": "O91–Ge96 formed"}, {"state": "the path's start", "is": "a minimum", "energy_eV": -0.65, "lengths_Å": {"F99–Si79": 3.05, "Ge96–O80": 2.18, "Ge96–F99": 1.72, "O80–Si79": 1.72}}, {"state": "the saddle", "is": "a saddle", "energy_eV": -0.18, "lengths_Å": {"F99–Si79": 2.1, "Ge96–O80": 1.94, "Ge96–F99": 1.84, "O80–Si79": 1.9}, "angles_deg": {"Ge96–F99–Si79": 99, "O80–Si79–F99": 70, "F99–Ge96–O80": 75, "Si79–O80–Ge96": 103}, "imaginary_wavenumber_per_cm": 159, "stiff_vibrations_per_cm": [3853], "bonded_neighbours_Å": {"Si79": "O94 1.62, O70 1.63, O68 1.63, O80 1.90, F99 2.10", "O80": "Si75 1.70, Si79 1.90, Ge96 1.94", "Ge96": "F100 1.70, F98 1.72, F97 1.72, F99 1.84, O80 1.94", "F99": "Ge96 1.84, Si79 2.10"}, "bader_charges_e": {"Si79": 3.32, "O80": -1.55, "Ge96": 2.71, "F99": -0.78, "sum over the atoms from the gas": -0.18}, "gap_eV": {"r²SCAN+rVV10": 5.4, "HSE06-D3(BJ)": 6.63}, "dipole_e_Å": -0.73}, {"state": "the path's end", "is": "a minimum", "energy_eV": -2.14, "lengths_Å": {"F99–Si79": 1.61, "Ge96–O80": 1.7, "Ge96–F99": 2.73, "O80–Si79": 3.57}, "stiff_vibrations_per_cm": [3863], "bonded_neighbours_Å": {"Si79": "O70 1.60, O94 1.61, O68 1.62, F99 1.61", "O80": "Si75 1.63, Ge96 1.70", "Ge96": "F97 1.69, F98 1.70, F100 1.71, O80 1.70", "F99": "Si79 1.61"}, "bader_charges_e": {"Si79": 3.35, "O80": -1.46, "Ge96": 2.7, "F99": -0.88, "sum over the atoms from the gas": -0.27}, "gap_eV": {"r²SCAN+rVV10": 5.65, "HSE06-D3(BJ)": 6.86}, "dipole_e_Å": -0.58}]}, "structures": {"about": "Positions in Å of the reacting groups and the atoms that hold them, with the vacuum along +z. The minima and saddles are r²SCAN+rVV10's. The slab is periodic in its plane, so two bonded atoms may be printed a cell apart.", "the path's start": "O68 11.71 6.10 13.31; O70 9.82 5.93 15.12; Si75 13.22 8.62 14.41; Si79 11.38 6.27 14.90; O80 11.98 7.82 15.32; O94 12.29 5.31 15.81; Ge96 10.57 9.19 16.26; F97 12.01 10.13 16.22; F98 9.54 10.41 16.89; F99 9.58 8.74 14.92; F100 10.49 8.01 17.48", "the saddle": "O68 11.68 6.31 13.34; O70 9.81 5.61 15.04; Si75 13.32 8.65 14.42; Si79 11.24 6.37 14.91; O80 12.21 7.91 15.48; O94 12.20 5.47 15.87; Ge96 10.84 9.01 16.30; F97 12.01 10.27 16.38; F98 9.45 9.99 16.51; F99 9.97 8.05 14.99; F100 10.76 8.00 17.67", "the path's end": "O68 11.58 5.96 13.13; O70 9.61 4.95 14.69; Si75 13.31 8.72 14.64; Si79 10.95 5.82 14.61; O80 12.85 8.42 16.16; O94 12.11 5.27 15.58; Ge96 11.54 8.54 17.24; F97 12.06 9.30 18.66; F98 10.20 9.43 16.70; F99 10.51 7.31 15.03; F100 11.03 6.99 17.73"}, "notes_on_the_results": {"doubts": ["The bond Ge96–O80 is already made at the path's start, so the reagent is chemically bound there. No saddle was located for that bond's forming."]}, "run_times": ["search for a molecule's low forms with the learned potential OrbMol-v2 (5 atoms): 12 s on 8 vCPUs (AMD EPYC).", "search for the step's paths with the learned potential PET-MAD and D3(BJ) (100 atoms): 4,163 s on 16 vCPUs (AMD EPYC).", "r²SCAN+rVV10 relaxation, with the learned potential PET-MAD choosing the steps, 12 runs (95 to 100 atoms): 48 to 186 s each on 16 vCPUs (AMD EPYC, AMD EPYC 9755, Intel Xeon, Intel Xeon 6975P-C, Intel Xeon Platinum 8259CL).", "r²SCAN+rVV10 single point, with a search for lower electronic states, 15 runs (95 to 100 atoms): 47 to 174 s each on 16 vCPUs (AMD EPYC, AMD EPYC 9755, Intel Xeon, Intel Xeon 6975P-C).", "r²SCAN+rVV10 relaxation of a molecule in the DFT code, with the learned potential PET-MAD choosing the steps (5 atoms): 19 s on 8 vCPUs (AMD EPYC).", "r²SCAN+rVV10 single point of a molecule in the DFT code, with a search for lower electronic states (5 atoms): 18 s on 8 vCPUs (AMD EPYC).", "r²SCAN+rVV10 search for saddles and their ends in the DFT code, with the learned potential PET-MAD choosing the steps, 2 runs (100 atoms): 445 to 2,648 s each on 16 vCPUs (AMD EPYC).", "search for the lowest product with the learned potential PET-MAD and D3(BJ) (100 atoms): 449 s on 16 vCPUs (Intel Xeon).", "rev-vdW-DF2 single point of a molecule in the DFT code, with a search for lower electronic states (5 atoms): 17 s on 8 vCPUs (AMD EPYC).", "RPBE single point of a molecule in the DFT code, with a search for lower electronic states (5 atoms): 12 s on 8 vCPUs (Intel Xeon).", "HSE06-D3(BJ) single point of a molecule in the DFT code, with a search for lower electronic states (5 atoms): 23 s on 8 vCPUs (AMD EPYC).", "ωB97M-V single point of a molecule in the DFT code, with a search for lower electronic states (5 atoms): 62 s on 8 vCPUs (AMD EPYC).", "rev-vdW-DF2 single point, with a search for lower electronic states, 2 runs (95 to 100 atoms): 70 to 103 s each on 16 vCPUs (AMD EPYC, AMD EPYC 9755).", "RPBE single point, with a search for lower electronic states, 2 runs (95 to 100 atoms): 30 to 34 s each on 16 vCPUs (AMD EPYC, Intel Xeon 6975P-C).", "HSE06-D3(BJ) single point, with a search for lower electronic states (95 atoms): 13 s on one H200.", "ωB97M-V single point, with a search for lower electronic states (95 atoms): 26 s on one H200.", "rev-vdW-DF2 single points on 3 structures in the DFT code, with a search for lower electronic states (100 atoms): 97 s on 16 vCPUs (AMD EPYC).", "RPBE single points on 3 structures in the DFT code, with a search for lower electronic states (100 atoms): 93 s on 16 vCPUs (AMD EPYC).", "HSE06-D3(BJ) single points on 3 structures in the DFT code, with a search for lower electronic states (100 atoms): 40 s on one H100.", "ωB97M-V single points on 3 structures in the DFT code, with a search for lower electronic states (100 atoms): 85 s on one H100.", "r²SCAN+rVV10 force constants by finite differences in the DFT code, 5 runs (95 to 100 atoms): 484 to 1,226 s each on 16 vCPUs (AMD EPYC, AMD EPYC 9755, Intel Xeon 6975P-C).", "r²SCAN+rVV10 force constants by finite differences in the DFT code (5 atoms): 146 s on 8 vCPUs (Intel Xeon).", "HSE06-D3(BJ) single point, with a search for lower electronic states (100 atoms): 14 s on one H100.", "ωB97M-V single point, with a search for lower electronic states (100 atoms): 30 s on one H100."]}